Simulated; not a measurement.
{"formula": "Ca2AlRhO6", "space_group": "C2/m", "property": "magnetic ordering temperature, exchange couplings and magnons", "method": {"name": "r²SCAN linear response, with a classical Monte Carlo", "program": "The DFT code and UppASD 6.0.2"}, "notes": ["These values belong to the calculated collinear order, which may well not be the real one, and another order would have others.", "The spins are turned slightly, with all the electrons free to relax, and the energy is mapped on E = −Σ J e·e over pairs of unit vectors, so a positive J favours parallel spins.", "The Curie–Weiss temperature is much rougher than an ordering temperature, and can have the wrong sign where couplings compete.", "A coupling's neighbours are the number of such pairs that an atom of its first site has, on average.", "An element's sites are numbered as they come in the structure.", "The remaining notes are on the crystal's structure and ground state.", "Without a U, r²SCAN can turn an insulating oxide or halide with moments into a metal.", "r²SCAN can give a metal moments that are too large, or that the real one lacks, and can choose the wrong order."], "caution": "Some of these results are doubtful; see the notes after them.", "values": {"curie_temperature_K": 163, "mean_field_temperature_K": 237, "curie_weiss_temperature_K": 237, "model_keeps_the_order": true, "magnon_bandwidth_meV": 117, "spin_wave_stiffness_meV_Å2": 190, "exchange_stiffness_pJ_per_m": 1.4, "mean_spins_with_what_they_induce_μB": {"Rh": 2.0}, "chief_couplings": [{"pair": "Rh–Rh", "distance_Å": 5.32, "neighbours": 2, "J_meV": 9.5}, {"pair": "Rh–Rh", "distance_Å": 5.32, "neighbours": 8, "J_meV": 6.3}, {"pair": "Rh–Rh", "distance_Å": 5.38, "neighbours": 2, "J_meV": 7.5}, {"pair": "Rh–Rh", "distance_Å": 7.48, "neighbours": 2, "J_meV": -3.7}, {"pair": "Rh–Rh", "distance_Å": 7.56, "neighbours": 4, "J_meV": -3.6}, {"pair": "Rh–Rh", "distance_Å": 9.21, "neighbours": 4, "J_meV": -0.35}, {"pair": "Rh–Rh", "distance_Å": 9.21, "neighbours": 6, "J_meV": -0.2}, {"pair": "Rh–Rh", "distance_Å": 9.21, "neighbours": 2, "J_meV": 0.01}]}, "structure": {"cell": {"a": 9.208, "b": 5.317, "c": 5.376, "beta": 125.7}, "sites": [["Ca", "4i", 0.2507, 0, 0.7602], ["Al", "2a", 0, 0, 0], ["Rh", "2d", 0, 0.5, 0.5], ["O", "4i", 0.2455, 0, 0.3264], ["O", "8j", 0.0439, 0.246, 0.7981]], "relaxed_in": "r²SCAN", "starting_structure": "a calculated one from the Alexandria database"}, "ground_state": {"method": "r²SCAN", "program": "dft", "energy_above_hull_meV_per_atom": 36, "magnetic_order": "ferromagnetic"}, "notes_on_the_results": {"notes": ["An oxide or a halide without a gap is often a false metal, whose couplings can be far from the real crystal's.", "In this calculation it is a metal. The moments on O1 (0.16 μB) and O2 (0.16 μB) count as induced, and not as spins. Induced moments are by Hirshfeld's partitioning.", "All of one atom's couplings add up to: Rh +61.4 meV. The model fades them out between 12 and 24 Å, and each sum is of the faded ones, though the chief couplings are given whole.", "In the model this order is stable against every small turn, so no spiral, canting or other order lies lower.", "Couplings that oppose this order cancel 31% of those that favour it. The Monte Carlo's figure is sensitive to errors in that share.", "The magnons are from linear spin-wave theory without anisotropy. Their stiffness is the geometric mean of three principal values that run from 170 to 210 meV Å². The higher magnons would be broadened by the electrons' spin flips.", "The response is on a k-mesh of 900 points, with a smearing of 0.1 eV.", "A metal's distant couplings converge slowly. In our test on 142 metals of up to 16 atoms, by the force theorem, a k-mesh 1.5 times as fine, with the couplings faded out by 36 Å, changed the mean-field temperature by a median 1%. It changed those stiffnesses and magnon speeds that we would give as values by a median 3%, and one in ten by over 14%, and it reversed the order's stability against small turns in 9 of the metals.", "The remaining notes are on the crystal's structure and ground state.", "The ground state leaves out spin–orbit coupling, which is strong on Rh, and can change or remove the moments, and with them the order and any gap."]}, "run_times": {"this_property": ["r²SCAN single point (10 atoms, 5×5×5 k-mesh, spin-polarised, light settings): 8 s on 4 vCPUs (Intel Xeon).", "r²SCAN single point with exchange couplings (10 atoms, 900 k-points, spin-polarised): 12 min on 4 vCPUs (Intel Xeon).", "UppASD, classical Heisenberg Monte Carlo temperature scan with the model's ground state and spin waves (1 spin and 277 couplings per cell, supercells of some thousands of spins): 4.2 min on 2 vCPUs (AMD EPYC).", "Together these used 58 vCPU-minutes."]}}